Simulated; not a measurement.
{"formula": "Ba2Ge2Se5", "space_group": "Pnma", "property": "refractive index and optical absorption", "method": {"name": "r²SCAN+rVV10 by independent particles, moved to HSE06's gap, without excitons, local fields, phonons or spin–orbit coupling", "program": "dft", "known_error": "In our tests on 54 crystals with direct gaps over 1.2 eV, it missed the refractive index measured below the gap by 3% on average, while Abbe numbers were about a quarter too high, and absorption near the edge was often only half the measured."}, "notes": ["The onsets share the error of HSE06's gap. In our tests on 150 semiconductors to which it gave 1 to 4 eV, HSE06 missed the measured gap by 0.3 eV on average, and was up to about 1 eV too narrow in ionic ones.", "Coordinates of k are in the reciprocal axes of the conventional cell.", "The remaining notes are on the crystal's structure and ground state.", "The gap in r²SCAN+rVV10 is typically 20 to 30% too narrow, by our tests."], "structure": {"cell": {"a": 12.621, "b": 9.147, "c": 9.167}, "sites": [["Ba", "8d", 0.1771, 0.0052, 0.1221], ["Ge", "4c", 0.4021, 0.25, 0.319], ["Ge", "4c", 0.464, 0.25, 0.9729], ["Se", "4c", 0.0058, 0.25, 0.9709], ["Se", "4c", 0.2216, 0.25, 0.387], ["Se", "4c", 0.2822, 0.25, 0.8807], ["Se", "8d", 0.059, 0.543, 0.6742]], "relaxed_in": "r²SCAN+rVV10", "starting_structure": "a calculated one from the Materials Project"}, "values": {"refractive_index_at_long_wavelengths": 2.59, "electronic_permittivity": 6.73, "refractive_index_at_589_nm": 3.09, "refractive_index_at_589_nm_by_polarisation": {"along a": 3.06, "along b": 3.27, "along c": 2.93}, "birefringence_at_long_wavelengths": 0.043, "birefringence_at_589_nm": 0.34, "abbe_number": null, "onset_of_direct_absorption_at_1_per_μm_eV": 2.08, "onset_above_band_gap_eV": 0.07, "onset_of_direct_absorption_at_10_per_μm_eV": 2.38, "direct_absorption_at_589_nm_per_μm": 2.1, "efficiency_of_an_ideal_solar_cell_0.5_μm_thick_by_direct_absorption_percent": 20.0}, "ground_state": {"method": "r²SCAN+rVV10", "program": "dft", "energy_above_hull_meV_per_atom": 0, "magnetic_order": "none"}, "notes_on_the_results": {"notes": ["Every transition is moved up by 0.44 eV, which makes the least direct gap 2.08 eV, as in HSE06. The band gap in HSE06 is 2.01 eV, and without phonons nothing is absorbed between the two.", "The transition across r²SCAN+rVV10's least direct gap, at a point near k = (0.45, 0.42, 0), is weak: its Kane energy 2|p|²/m is 0.81 eV, as a mean over polarisations (0.74 along a, 1.4 along b and 0.23 along c). Several states lie at each end, and the Kane energy is summed over those at one end. The first transition at that point whose mean Kane energy is 1 eV or more lies 0.18 eV higher.", "The polarisations' onsets lie close together: their spread, from where one reaches 1 per μm to where all do, is 0.07 eV.", "Up to 9 eV, the mean ε₂, smoothed, has peaks of 2.3 at 2.4 eV and 11 at 5.8 eV.", "Light of 589 nm lies above the direct gap, so the index there is the real part of a complex one, which we haven't tested and which can change fast with the wavelength. The mean index doesn't rise from 656 nm to 486, where it is 2.86 and 2.76, so it has no Abbe number.", "Sunlight (AM1.5G) offers 14.4 mA/cm² above the band gap of 2.01 eV, of which a film 500 nm thick on a mirror, with no reflection at its front, absorbs 12.7 by direct transitions. With only the radiative loss of a perfect absorber with that gap, a film's efficiency would be 20.0%."]}, "run_times": {"this_property": ["HSE06 single point with band energies (36 atoms, 4 k-points, bands at 7 k-points): 76 s on 32 vCPUs (AMD EPYC).", "r²SCAN+rVV10 single point with independent-particle optics, 2 runs (36 atoms, 3×3×3 k-mesh): 62 s (1 k-point for the optics, 107 empty bands) and 22 min (225 empty bands) on 16 vCPUs (AMD EPYC).", "Together these used 6.8 vCPU-hours."]}}